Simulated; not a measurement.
{"formula": "Ba2Cu3VS6", "space_group": "C2/c", "property": "lattice thermal conductivity", "of": {"temperature_K": 600}, "method": {"name": "the phonons' Boltzmann equation with three-phonon, four-phonon and isotope scattering, and wave-like tunnelling between branches, on forces from r²SCAN", "program": "The DFT code, phono3py 4.13 and FourPhonon 1.3, with our own scripts for the force constants", "known_error": "In our tests near 300 K, some in PBEsol, crystals that were too anharmonic for this method or had imaginary modes came out at 0.3 to 4 times the measured value."}, "notes": ["The crystal is taken as perfectly ordered, and any mixing of its elements on one kind of site, as in a solid solution, would usually lower the conductivity, and greatly if their masses differ widely.", "An element's sites are numbered in the order in which the structure lists them.", "Wavevectors q are in the reciprocal axes of the conventional cell.", "The remaining notes are on the crystal's structure and ground state.", "r²SCAN puts Cu's and Ag's filled d levels too high, so such a compound's gap is typically 0.6 to 1.1 eV too narrow, and can close."], "caution": "Some of these results are doubtful; see the notes after them.", "values": {"conductivity_W_per_m_K": null}, "structure": {"cell": {"a": 15.148, "b": 8.961, "c": 10.634, "beta": 133.05}, "sites": [["Ba", "8f", 0.1819, 0.0334, 0.0571], ["Cu", "4e", 0, 0.6651, 0.25], ["Cu", "8f", 0.0103, 0.3348, 0.508], ["V", "4e", 0, 0.3609, 0.25], ["S", "8f", 0.1139, 0.5005, 0.9812], ["S", "8f", 0.1214, 0.1871, 0.7399], ["S", "8f", 0.1209, 0.2268, 0.2554]], "relaxed_in": "r²SCAN", "starting_structure": "a calculated one from the Materials Project"}, "ground_state": {"method": "r²SCAN", "program": "dft", "energy_above_hull_meV_per_atom": 23, "magnetic_order": "none"}, "notes_on_the_results": {"notes": ["The conductivity isn't settled, since at 600 K the calculated widths of its phonons are on average 28.1% of their frequencies, counting none as over 100%, and we trust this perturbation theory only up to 8%. Without four-phonon scattering, whose calculated rates are unsure once they are so high, the mean width would be 15.5%. The fitted force constants give no imaginary phonon.", "The solution itself came to 0.32 W/(m K), as a mean over directions. That and the figures below may be far off, and count as no values. In our tests, crystals that were too anharmonic mostly came out at 0.4 to 0.9 times their measured conductivities, but CuI at 4 times. The force constants were fitted to the forces in 70 randomly displaced supercells, with Born charges found by perturbation theory with r²SCAN.", "By direction, the solution came to 0.32 W/(m K) along a, 0.32 along b and 0.40 along c, and its principal values are 0.24, 0.32 and 0.40. The lowest lies along the normal to b and c.", "The heat capacity is 1.84 MJ/(m³ K). In displacements as large as classical thermal motion's, the cubic forces are 29% of the harmonic ones. The strongest bonds set that figure, which says little of a loosely held atom. Over all the modes, most of which carry little heat, the phonons' widths are on average 28.1% of their frequencies, and would be 15.5% without four-phonon scattering. Four-phonon collisions make 38% of the scattering of those that carry the heat.", "Half of the heat is carried by phonons below 26 cm⁻¹, and nine tenths below 86, in a spectrum that reaches 498 and whose widest gap runs from 333 to 401. Half is carried by free paths of over 3.6 nm, in modes that hold 0.26% of the heat capacity. Half is carried by phonons that are faster than 1.7 km/s, and half by those that live longer than 1.7 ps. These medians follow whichever modes still carry the heat, so more scattering can raise them.", "By frequency, in steps of 25 cm⁻¹ from zero, the shares of the heat are 48, 31, 8, 4, 1, 1, 0, 1 and 1%, with 4% above 225. By branch, counted from the lowest at each wavevector, the first 6 carry 17, 31, 28, 1, 1 and 1%, and the other 66 together 21%.", "These are the 8 modes with the largest shares of the heat on this mesh of 210 wavevectors, each with its number of equivalent wavevectors, its frequency, speed and lifetime, and their joint share: branch 3 at q = (0, 1/7, 0), ×2, 20 cm⁻¹, 3.7 km/s, 6.8 ps, 11.1%; branch 3 at q = (1/3, 0, −1/5), ×2, 31 cm⁻¹, 3.9 km/s, 1.9 ps, 5.8%; branch 2 at q = (0, 1/7, 1/5), ×4, 20 cm⁻¹, 1.8 km/s, 4.2 ps, 4.9%; branch 2 at q = (0, 1/7, 0), ×2, 11 cm⁻¹, 2.1 km/s, 7.5 ps, 4.1%; branch 3 at q = (0, 0, 1/5), ×2, 32 cm⁻¹, 3.5 km/s, 1.3 ps, 3.6%; branch 2 at q = (0, 0, 1/5), ×2, 17 cm⁻¹, 1.8 km/s, 4.3 ps, 3.2%; branch 2 at q = (1/3, 1/7, −1/5), ×4, 18 cm⁻¹, 1.8 km/s, 3.1 ps, 3.2%; branch 1 at q = (0, 1/7, 0), ×2, 10 cm⁻¹, 1.8 km/s, 7.2 ps, 2.9%. The modes nearest Γ also stand for the longer waves that the mesh misses, so their shares, and those of the lowest frequencies, depend on the mesh. The four-phonon rates are sampled at random, so the lifetime and share of a mode that is scattered mostly that way can be far off.", "It would be 16% higher without four-phonon scattering, the same with one isotope of each element, and the same by relaxation times, which treat every collision as resisting the flow. Tunnelling between modes gives 77% of it, or 0.25 W/(m K), which is left out of the shares of the heat above. Our own correction for the longest sound waves, which phono3py's mesh samples poorly, gives 4% of the conductivity. In grains of 100 nm, whose walls scatter every phonon, it is 0.32 W/(m K), or 100% as much. That includes 0.25 W/(m K) of tunnelling, which was calculated again with the walls' scattering added to the modes' widths. Of the heat in those grains, tunnelling aside, half is carried below 27 cm⁻¹ and nine tenths below 89, and the lowest three branches carry 75%. With tunnelling, the conductivity within such a grain is 0.31 W/(m K) along a, 0.31 along b and 0.40 along c. Tunnelling isn't calculated again for the mean values without four-phonon scattering and with one isotope of each element, but is held at 0.25 W/(m K).", "By the fitted force constants, the lowest optical mode at Γ is 40 cm⁻¹, with 75% of its kinetic energy on Ba and 19% on S (13% on S3); and the lowest mode of the waves that double the cell, at the zone-boundary point q = (1, 0, 0), is 10 cm⁻¹, with 59% of its kinetic energy on S (32% on S3 and 25% on S2) and 34% on Ba. Under 40 cm⁻¹ the fit can be off by tens of cm⁻¹, and can hide a weak instability. A mode can be low because its atoms are heavy, so these shares needn't show which atom is held most loosely.", "At 600 K its phonons are strongly damped. Heat then also shifts their frequencies, which is left out, and can change the value by a third or more.", "In its harmonic spectrum, by frozen waves, a mode at Γ or on the zone's boundary is too soft, beside the calculation's noise, to be sure of its frequency or that it's real."]}, "run_times": {"this_property": ["Drawing of randomly displaced supercells: 3 s on 4 vCPUs (AMD EPYC).", "r²SCAN single point, 74 runs: from 14 s (72 atoms, 4 k-points) to 60 s (120 atoms, 6 k-points) on 16 vCPUs (AMD EPYC), summing to 38 min.", "r²SCAN DFPT permittivity and Born charges with their ground state (24 atoms, 45 k-points, further k-points of its own for the field's response): 69 s on 16 vCPUs (AMD EPYC).", "phono3py and FourPhonon, phonon Boltzmann transport with three-phonon scattering and randomly sampled four-phonon processes, after a fit of force constants to given forces (24 atoms, 210 three-phonon q-points): 7.3 min on 16 vCPUs (AMD EPYC).", "Together these used 12 vCPU-hours."]}}